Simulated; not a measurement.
{"series": "Molecular crystals with Si bonded to C, and no metal", "what_changes": "the molecule", "about": "These values are gathered from the members' own records, and the series may have further members that aren't given here. A pair of members is compared in the methods that have both. The methods disagree on it if two put it in opposite orders, each by more than any stated margin, and it's otherwise too close to tell if one is within that margin. Signs are counted likewise. A percentage is null where the mean size is within the margin. Agreement between methods doesn't show that they're right.", "quantities": [{"quantity": "the static energy of sublimation, in kJ/mol", "methods_and_checks": ["Plane-wave PAW DFT in VASP 6.6.1, at 520 eV, without spin–orbit coupling. rev-vdW-DF2 relaxed the crystal, with its cell and in its starting symmetry unless a mode at Γ proved clearly unstable, and the free molecule. r²SCAN-D4, r²SCAN+rVV10 and, in all but the dearest crystals, PBE0-D4 are single points on those structures. The compound is taken to stay this crystal and to evaporate whole: melting, other crystal forms, the loss of a ligand and decomposition weren't calculated, so a value doesn't show that it can be sublimed. In a check against measurements, rev-vdW-DF2 met our marks for enthalpies and temperatures, but missed our mark for changes between like compounds. They're mostly halides, carbonyls, cyclopentadienyls and β-diketonates, with no amide or alkoxide. Some vibrations, single points and gases' shapes were redone after its first scores. On 69 measured crystals the enthalpy's mean error was 13% in rev-vdW-DF2, 13% in r²SCAN-D4, 19% in r²SCAN+rVV10 and 11% in PBE0-D4, with biases of +8%, +3%, +17% and +3%. Part of that is the measurements', as two of one compound differ by 13% on average, in the 39 that have several. In rev-vdW-DF2 the change between 92 like pairs was off by 14 kJ/mol (81% of its mean size), with the right sign in 40 of the 53 changes of 10 kJ/mol or more. On 29, the kelvins at which a measured pressure is reached were off by 8%, 12%, 8% and 12%, in that order of methods, and the pressures by a mean 1.0, 1.6, 1.0 and 1.7 powers of ten. For the 16 metal-organics, hypothetical packings included, log10 of the calculated pressure over the measured one averaged +1.2, +1.9, +0.1 and +2.4, and 9 M(acac)3's entropies of sublimation were 12 to 20% too high, which r²SCAN+rVV10's high enthalpies offset. Hypothetical packings were off by 24% in 25 enthalpies and 15% in 6 temperatures, in rev-vdW-DF2. The worst temperature, ZrBr4's, was off by -44%."], "members": [{"member": "C5H10Si (C#C[Si](C)(C)C) in P2_1, COD 2201329", "rev-vdW-DF2": 53.8, "r²SCAN-D4": 47.7, "r²SCAN+rVV10": 51.1, "PBE0-D4": 50.9}, {"member": "C4H11ClSi (C[Si](C)(C)CCl) in Pna2_1, COD 2203530", "rev-vdW-DF2": 60.9, "r²SCAN-D4": 53.7, "r²SCAN+rVV10": 59.0, "PBE0-D4": 55.0}, {"member": "C8H12Si (C=C[Si](C=C)(C=C)C=C) in Pbca, COD 2006355", "rev-vdW-DF2": 68.9, "r²SCAN-D4": 65.5, "r²SCAN+rVV10": 70.2, "PBE0-D4": 65.2}, {"member": "C4H9F3Si (C[Si](C)(C)C(F)(F)F) in P2_1/m, COD 7221524", "rev-vdW-DF2": 55.3, "r²SCAN-D4": 50.9, "r²SCAN+rVV10": 58.0, "PBE0-D4": 48.1}, {"member": "C8H18Si2 (C[Si](C)(C)C#C[Si](C)(C)C) in P2_1/c, COD 2006827", "note": "Free C8H18Si2 has 1 mode under 15 cm⁻¹ in size. Unless it's only a group's turning, such a mode swings too far in the harmonic model, and each may overstate the pressure two to four times.", "rev-vdW-DF2": 82.6, "r²SCAN-D4": 73.3, "r²SCAN+rVV10": 78.8, "PBE0-D4": 76.3}, {"member": "C12H24Si3 (C[Si](C)(C)C#C[Si](C)(C)C#C[Si](C)(C)C) in Fdd2, COD 7105481", "rev-vdW-DF2": 115.6, "r²SCAN-D4": 102.9, "r²SCAN+rVV10": 110.8, "PBE0-D4": 107.1}, {"member": "C13H36Si4 (C[Si](C)(C)C([Si](C)(C)C)([Si](C)(C)C)[Si](C)(C)C) in P2_13, COD 2206300", "rev-vdW-DF2": 108.9, "r²SCAN-D4": 95.7, "r²SCAN+rVV10": 108.1, "PBE0-D4": 92.5}, {"member": "C8H5F15Si (CC[Si](C(F)(F)C(F)(F)F)(C(F)(F)C(F)(F)F)C(F)(F)C(F)(F)F) in P2_12_12_1, COD 7035526", "rev-vdW-DF2": 75.9, "r²SCAN-D4": 70.8, "r²SCAN+rVV10": 91.4, "PBE0-D4": 60.6}], "agreement": {"margin": 2.0, "all methods": {"on_each_member's_sign": {"agree": 8, "disagree": 0}, "on_each_pair's_order": {"agree": 24, "disagree": 3, "too_close_to_tell": 1}}, "r²SCAN-D4 against rev-vdW-DF2": {"on_each_member's_sign": {"agree": 8, "disagree": 0}, "on_each_pair's_order": {"agree": 27, "disagree": 0, "too_close_to_tell": 1}, "mean_difference": -7.67, "mean_absolute_difference_as_percent_of_the_mean_size": 9.9, "mean_absolute_difference_in_changes_between_members_as_percent_of_their_mean_size": 16.0}, "r²SCAN+rVV10 against rev-vdW-DF2": {"on_each_member's_sign": {"agree": 8, "disagree": 0}, "on_each_pair's_order": {"agree": 25, "disagree": 1, "too_close_to_tell": 2}, "mean_difference": 0.688, "mean_absolute_difference_as_percent_of_the_mean_size": 5.4, "mean_absolute_difference_in_changes_between_members_as_percent_of_their_mean_size": 24.3}, "PBE0-D4 against rev-vdW-DF2": {"on_each_member's_sign": {"agree": 8, "disagree": 0}, "on_each_pair's_order": {"agree": 26, "disagree": 1, "too_close_to_tell": 1}, "mean_difference": -8.28, "mean_absolute_difference_as_percent_of_the_mean_size": 10.6, "mean_absolute_difference_in_changes_between_members_as_percent_of_their_mean_size": 20.9}}}, {"quantity": "the temperature at which the crystal's vapour pressure is 133 Pa, in K", "methods_and_checks": ["Plane-wave PAW DFT in VASP 6.6.1, at 520 eV, without spin–orbit coupling. rev-vdW-DF2 relaxed the crystal, with its cell and in its starting symmetry unless a mode at Γ proved clearly unstable, and the free molecule. r²SCAN-D4, r²SCAN+rVV10 and, in all but the dearest crystals, PBE0-D4 are single points on those structures. The compound is taken to stay this crystal and to evaporate whole: melting, other crystal forms, the loss of a ligand and decomposition weren't calculated, so a value doesn't show that it can be sublimed. Every method shares rev-vdW-DF2's harmonic vibrations. The crystal has no thermal expansion or disorder, which overstates the entropy of sublimation and the pressure. The gas is ideal, with one conformer and any mirror image. Above its melting point the real pressure is the liquid's, which is lower. In a check against measurements, rev-vdW-DF2 met our marks for enthalpies and temperatures, but missed our mark for changes between like compounds. They're mostly halides, carbonyls, cyclopentadienyls and β-diketonates, with no amide or alkoxide. Some vibrations, single points and gases' shapes were redone after its first scores. On 69 measured crystals the enthalpy's mean error was 13% in rev-vdW-DF2, 13% in r²SCAN-D4, 19% in r²SCAN+rVV10 and 11% in PBE0-D4, with biases of +8%, +3%, +17% and +3%. Part of that is the measurements', as two of one compound differ by 13% on average, in the 39 that have several. In rev-vdW-DF2 the change between 92 like pairs was off by 14 kJ/mol (81% of its mean size), with the right sign in 40 of the 53 changes of 10 kJ/mol or more. On 29, the kelvins at which a measured pressure is reached were off by 8%, 12%, 8% and 12%, in that order of methods, and the pressures by a mean 1.0, 1.6, 1.0 and 1.7 powers of ten. For the 16 metal-organics, hypothetical packings included, log10 of the calculated pressure over the measured one averaged +1.2, +1.9, +0.1 and +2.4, and 9 M(acac)3's entropies of sublimation were 12 to 20% too high, which r²SCAN+rVV10's high enthalpies offset. Hypothetical packings were off by 24% in 25 enthalpies and 15% in 6 temperatures, in rev-vdW-DF2. The worst temperature, ZrBr4's, was off by -44%."], "members": [{"member": "C5H10Si (C#C[Si](C)(C)C) in P2_1, COD 2201329", "rev-vdW-DF2": 226.0, "r²SCAN-D4": 199.0, "r²SCAN+rVV10": 215.0, "PBE0-D4": 213.0}, {"member": "C4H11ClSi (C[Si](C)(C)CCl) in Pna2_1, COD 2203530", "rev-vdW-DF2": 239.0, "r²SCAN-D4": 208.0, "r²SCAN+rVV10": 230.0, "PBE0-D4": 214.0}, {"member": "C8H12Si (C=C[Si](C=C)(C=C)C=C) in Pbca, COD 2006355", "rev-vdW-DF2": 248.0, "r²SCAN-D4": 235.0, "r²SCAN+rVV10": 253.0, "PBE0-D4": 234.0}, {"member": "C4H9F3Si (C[Si](C)(C)C(F)(F)F) in P2_1/m, COD 7221524", "rev-vdW-DF2": 223.0, "r²SCAN-D4": 204.0, "r²SCAN+rVV10": 235.0, "PBE0-D4": 192.0}, {"member": "C8H18Si2 (C[Si](C)(C)C#C[Si](C)(C)C) in P2_1/c, COD 2006827", "note": "Free C8H18Si2 has 1 mode under 15 cm⁻¹ in size. Unless it's only a group's turning, such a mode swings too far in the harmonic model, and each may overstate the pressure two to four times.", "rev-vdW-DF2": 291.0, "r²SCAN-D4": 257.0, "r²SCAN+rVV10": 277.0, "PBE0-D4": 268.0}, {"member": "C13H36Si4 (C[Si](C)(C)C([Si](C)(C)C)([Si](C)(C)C)[Si](C)(C)C) in P2_13, COD 2206300", "rev-vdW-DF2": 408.0, "r²SCAN-D4": 355.0, "r²SCAN+rVV10": 404.0, "PBE0-D4": 343.0}], "agreement": {"margin": 5.0, "all methods": {"on_each_member's_sign": {"agree": 6, "disagree": 0}, "on_each_pair's_order": {"agree": 12, "disagree": 1, "too_close_to_tell": 2}}, "r²SCAN-D4 against rev-vdW-DF2": {"on_each_member's_sign": {"agree": 6, "disagree": 0}, "on_each_pair's_order": {"agree": 13, "disagree": 0, "too_close_to_tell": 2}, "mean_difference": -29.5, "mean_absolute_difference_as_percent_of_the_mean_size": 10.8, "mean_absolute_difference_in_changes_between_members_as_percent_of_their_mean_size": 22.1}, "r²SCAN+rVV10 against rev-vdW-DF2": {"on_each_member's_sign": {"agree": 6, "disagree": 0}, "on_each_pair's_order": {"agree": 13, "disagree": 0, "too_close_to_tell": 2}, "mean_difference": -3.5, "mean_absolute_difference_as_percent_of_the_mean_size": 3.4, "mean_absolute_difference_in_changes_between_members_as_percent_of_their_mean_size": 16.2}, "PBE0-D4 against rev-vdW-DF2": {"on_each_member's_sign": {"agree": 6, "disagree": 0}, "on_each_pair's_order": {"agree": 13, "disagree": 0, "too_close_to_tell": 2}, "mean_difference": -28.5, "mean_absolute_difference_as_percent_of_the_mean_size": 10.5, "mean_absolute_difference_in_changes_between_members_as_percent_of_their_mean_size": 27.7}}}]}